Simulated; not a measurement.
{"property": "hyperfine couplings of a paramagnetic defect, as ESR and ENDOR would see them", "host": "α-quartz SiO₂", "formula": "SiO2", "defect": "Ge on a site of Si next to a vacancy of O", "symbol": "Ge_Si–v_O", "charge": -1, "spin_S": "1/2", "method": "Every coupling is calculated by DFT, and not measured, in the plane-wave PAW program VASP 6.6.1 (a patched build), with the tensors as in Szász, Hornos, Marsman and Gali (Phys. Rev. B 88, 075202). Each is under its method's name: the screened hybrid HSE06; DD-PBE0, an unscreened hybrid with a share of 1/ε∞ = 0.417 of exact exchange (with ε∞ from r²SCAN in our DFT code); the meta-GGA r²SCAN; or the GGA PBEsol. With less exact exchange a trapped carrier tends to spread further. The cell has 144 sites, on r²SCAN's lattice from our DFT code, with the Γ point alone, a cutoff of 400 eV and the PAW files Ge_d_GW, O and Si_GW. The starting structure and the spin came from an earlier search over sites, shapes and spins, in r²SCAN and HSE06 in our DFT code. HSE06 relaxed it at that spin, aiming at forces under 0.05 eV/Å. Each method was then made self-consistent at that one structure and spin, from HSE06's orbitals. The contact term includes VASP's perturbative term for the core's polarisation at O, which VASP finds with a GGA's potential in every method. It leaves out the frozen core's polarisation at Ge and Si. The calculation is scalar-relativistic, with no spin–orbit coupling, and so has no g shift and no orbital term. It has no vibrations either. Nuclear spins, moments and abundances are from EasySpin's table, after Stone (IAEA INDC(NDS)-0658 and 0650).", "lab_check": "For nuclei other than transition-metal guests' own, the method passed its check against 73 measured couplings of 45 centres: HSE06's median error in a coupling's size was 7%, with 65 within 30%. DD-PBE0's was 7%, r²SCAN's 10% and PBEsol's 19%. HSE06's median error in 16 measured quadrupole couplings' sizes was 8%, and 58 of 71 centres had the point group of their source's model. Signs weren't checked, and many of the measured values were read from abstracts or from others' tables. Another 8 measured centres have no finished calculation.", "known_error": "In tests in HSE06 on a few centres, the largest coupling of the atom with the most spin changed by up to 7% in a cell twice as large (5 centres, in SiC, AlN, Si₃N₄ and HfO₂), by up to 3% with a higher cutoff and finer grids (9 centres), and by under 1% when relaxed further (10). In the first two of those tests, weaker couplings changed by up to 11% and 6%. All of those were at the Γ point. For five more centres in smaller cells of InGaZnO₄, In₂O₃ and ZnO, three of them at a mean-value point, the higher cutoff and finer grids changed none by over 4%. In narrower gaps the spin reaches further, and the errors are larger: for Se⁺ in Si, in PBEsol, 512 sites on a mesh changed the nearest Si's coupling by about 20%, and a weaker one by over a factor of two. Each PAW file was tested on a few small radicals or free ions, against all-electron X2C in PySCF in the same functional, with the coupling's operator by our own code. Each isotope below has VASP's error in a for the worst test with s-like spin, and for the worst with pure p or d spin, whose a comes from polarisation alone, where there was such a test. Those errors are percentages of the all-electron HSE06 value, and a positive one lies on the side away from zero. With p or d spin, much of r²SCAN's and PBEsol's difference from HSE06 in a is this error in the core's treatment, so b and the atoms' spins compare the functionals more fairly. The field gradients weren't tested in that way. Quadrupole couplings of B, Zn, Ga, Ge and In may be somewhat off. Searching 61 defects again, with three times the random moves, found a lower state at 7 of their 183 stable charges (4%).", "definitions": "Couplings are for H = S·A·I, with the state's whole spin S, and include the sign of the isotope's magnetic moment. The isotropic part a is the contact term. The axial part b is half of the dipolar principal value of largest size, so an axial tensor has a + 2b along its axis and a − b across it. At g = 2, 28.0 MHz splits a line by 1 mT. Vzz is the electric field gradient's principal value of largest size, and η is |Vxx − Vyy|/|Vzz|. In the methods other than HSE06, b and Vzz are from the principal values whose axes lie nearest to HSE06's. An atom's spin is the net spin, in electrons, of all the space that is nearer to it than to any other atom, so a vacancy's is shared among its neighbours. The parts by angular momentum are those within its PAW sphere, which misses much of a diffuse orbital and can take in some of a neighbour's. Places are in Å from the defect's middle. They and the axes are in the Cartesian frame of the primitive cell below. A small v is a vacancy.", "notes": ["The search met a lower state, at this charge or another, in which the host had rearranged further or another defect had formed. That state wasn't taken as a start."], "structure_in_HSE06": {"in_words": "One Ge lies 0.50 Å from a 4-fold site of Si, with 3 O at 1.84 to 1.87 Å and 1 Si at 2.62 Å. A 2-fold site of O is empty, 1.18 Å from the Ge.", "atoms_as_element_x_y_z_spin": ["Ge 0.28 -0.46 0.24 0.34", "Si -1.27 0.88 -1.39 0.34", "O -0.71 -1.29 1.55 0.02", "O 0.27 -1.89 -0.91 0.01", "O 1.99 -0.92 0.87 0.10"]}, "spin_on_all_atoms_by_element": {"HSE06": {"Ge": 0.34, "O": 0.3, "Si": 0.36}, "DD-PBE0": {"Ge": 0.35, "O": 0.29, "Si": 0.36}, "r²SCAN": {"Ge": 0.33, "O": 0.3, "Si": 0.37}, "PBEsol": {"Ge": 0.32, "O": 0.32, "Si": 0.35}}, "isotopes": {"⁷³Ge": {"I": "9/2", "γ/2π_MHz/T": -1.49, "Q_barn": -0.19, "natural_abundance_percent": 7.73, "tests_on_radicals": {"with s-like spin": {"all_electron_a_in_HSE06_MHz": -209, "VASP's_error_percent": {"HSE06": -3, "r²SCAN": -4, "PBEsol": 0}}, "with pure p spin": {"all_electron_a_in_HSE06_MHz": -60.2, "VASP's_error_percent": {"HSE06": -12, "r²SCAN": -18, "PBEsol": 1}}, "VASP's_error_in_b_in_HSE06_percent": -1}}, "²⁹Si": {"I": "1/2", "γ/2π_MHz/T": -8.465, "natural_abundance_percent": 4.6832, "tests_on_radicals": {"with s-like spin": {"all_electron_a_in_HSE06_MHz": -416, "VASP's_error_percent": {"HSE06": 1, "r²SCAN": -5, "PBEsol": 2}}, "with pure p spin": {"all_electron_a_in_HSE06_MHz": -145, "VASP's_error_percent": {"HSE06": 3, "r²SCAN": -15, "PBEsol": 8}}, "VASP's_error_in_b_in_HSE06_percent": -1}}, "¹⁷O": {"I": "5/2", "γ/2π_MHz/T": -5.774, "Q_barn": -0.0256, "natural_abundance_percent": 0.038, "tests_on_radicals": {"with s-like spin": {"all_electron_a_in_HSE06_MHz": -275, "VASP's_error_percent": {"HSE06": 3, "r²SCAN": 15, "PBEsol": 6}}, "with pure p spin": {"all_electron_a_in_HSE06_MHz": -58.8, "VASP's_error_percent": {"HSE06": 5, "r²SCAN": 69, "PBEsol": 19}}, "VASP's_error_in_b_in_HSE06_percent": 2}}}, "about_the_shells": "No symmetry was imposed on the runs. The approximate point group has those of the crystal's operations that keep the nearby atoms within 0.07 Å (0.2 Å in a flexible network, if its bonds match), and the main spins and their couplings within 15%, in HSE06 or on a mesh if one was run. Spins and tensors are averaged over it, since the supercell and its k-point often have less symmetry than the defect. Where they split like nuclei by more than that, the group found is too low. A shell is the nuclei of one element that lie about as far from the defect's middle and whose principal values match within about 5% of the largest, by symmetry or by chance. Its values are their mean, and its place, neighbours and axis are those of one of them. Only the defect's own atoms, those with the most spin and the most strongly coupled are given, and none that lies nearly as close to the defect's image in the next cell. The values are for one frozen structure, whose spin can be gathered on fewer atoms than ESR finds. A real centre that hops or tunnels between like distortions shows their average, and one on another of the host's sites may differ.", "approximate_point_group": "C1", "shells": [{"nucleus": "⁷³Ge", "count": 1, "role": "the defect's own and the one with the most spin in HSE06", "place_Å": "0.28 -0.46 0.24", "neighbours": "3 O at 1.84 to 1.87 Å and 1 Si at 2.62 Å", "spin_on_each_atom": {"HSE06": 0.343, "DD-PBE0": 0.351, "r²SCAN": 0.331, "PBEsol": 0.324}, "spin_in_its_sphere_in_HSE06": {"s": 0.137, "p": 0.075, "d": 0.013}, "isotropic_a_MHz": {"HSE06": -502, "DD-PBE0": -512, "r²SCAN": -482, "PBEsol": -483}, "axial_b_MHz": {"HSE06": -11.2, "DD-PBE0": -12.4, "r²SCAN": -11.1, "PBEsol": -9.14}, "principal_values_in_HSE06_MHz": [-525, -494, -488], "axis_of_b_in_HSE06": "0.43 0.86 0.27", "quadrupole_coupling_eQVzz/h_MHz": {"HSE06": 54.6, "DD-PBE0": 58.1, "r²SCAN": 53.3, "PBEsol": 48.4}, "η_in_HSE06": 0.67}, {"nucleus": "²⁹Si", "count": 1, "place_Å": "-1.27 0.88 -1.39", "from_the_nearest_atom_with_the_most_spin_Å": 2.62, "neighbours": "3 O at 1.64 to 1.66 Å and 1 Ge at 2.62 Å", "spin_on_each_atom": {"HSE06": 0.336, "DD-PBE0": 0.339, "r²SCAN": 0.345, "PBEsol": 0.325}, "spin_in_its_sphere_in_HSE06": {"s": 0.101, "p": 0.092, "d": 0.007}, "isotropic_a_MHz": {"HSE06": -963, "DD-PBE0": -976, "r²SCAN": -978, "PBEsol": -933}, "axial_b_MHz": {"HSE06": -32.8, "DD-PBE0": -34.2, "r²SCAN": -33.7, "PBEsol": -29.8}, "principal_values_in_HSE06_MHz": [-1029, -932, -929], "axis_of_b_in_HSE06": "-0.36 0.70 -0.62"}, {"nucleus": "¹⁷O", "count": 1, "place_Å": "1.99 -0.92 0.87", "from_the_nearest_atom_with_the_most_spin_Å": 1.87, "neighbours": "1 Si at 1.57 Å and 1 Ge at 1.87 Å", "spin_on_each_atom": {"HSE06": 0.097, "DD-PBE0": 0.097, "r²SCAN": 0.099, "PBEsol": 0.1}, "spin_in_its_sphere_in_HSE06": {"s": 0.016, "p": 0.065}, "isotropic_a_MHz": {"HSE06": -149, "DD-PBE0": -153, "r²SCAN": -152, "PBEsol": -144}, "core's_part_of_a_in_HSE06_MHz": 8.7, "axial_b_MHz": {"HSE06": -13.3, "DD-PBE0": -13.4, "r²SCAN": -13.7, "PBEsol": -13.2}, "principal_values_in_HSE06_MHz": [-175, -135, -135], "axis_of_b_in_HSE06": "0.77 -0.62 0.14", "quadrupole_coupling_eQVzz/h_MHz": {"HSE06": -5.08, "DD-PBE0": -5.14, "r²SCAN": -4.84, "PBEsol": -4.85}, "η_in_HSE06": 0.36}, {"nucleus": "¹⁷O", "count": 1, "place_Å": "-2.35 0.06 -2.32", "from_the_nearest_atom_with_the_most_spin_Å": 3.71, "neighbours": "2 Si at 1.60 to 1.64 Å", "spin_on_each_atom": {"HSE06": 0.062, "DD-PBE0": 0.061, "r²SCAN": 0.065, "PBEsol": 0.064}, "spin_in_its_sphere_in_HSE06": {"s": 0.007, "p": 0.04}, "isotropic_a_MHz": {"HSE06": -64.5, "DD-PBE0": -64.7, "r²SCAN": -69.7, "PBEsol": -64.9}, "core's_part_of_a_in_HSE06_MHz": 6.38, "axial_b_MHz": {"HSE06": -9.41, "DD-PBE0": -9.43, "r²SCAN": -9.95, "PBEsol": -9.28}, "principal_values_in_HSE06_MHz": [-83.3, -55.7, -54.5], "axis_of_b_in_HSE06": "0.67 -0.16 0.73", "quadrupole_coupling_eQVzz/h_MHz": {"HSE06": -4.71, "DD-PBE0": -4.81, "r²SCAN": -4.45, "PBEsol": -4.44}, "η_in_HSE06": 0.39}, {"nucleus": "¹⁷O", "count": 1, "place_Å": "-2.16 2.10 -0.72", "from_the_nearest_atom_with_the_most_spin_Å": 3.67, "neighbours": "2 Si at 1.60 to 1.65 Å", "spin_on_each_atom": {"HSE06": 0.024, "DD-PBE0": 0.023, "r²SCAN": 0.024, "PBEsol": 0.026}, "spin_in_its_sphere_in_HSE06": {"s": 0.004, "p": 0.015}, "isotropic_a_MHz": {"HSE06": -36.0, "DD-PBE0": -34.7, "r²SCAN": -37.6, "PBEsol": -38.5}, "core's_part_of_a_in_HSE06_MHz": 2.1, "axial_b_MHz": {"HSE06": -3.79, "DD-PBE0": -3.73, "r²SCAN": -3.83, "PBEsol": -3.79}, "principal_values_in_HSE06_MHz": [-43.5, -32.5, -31.9], "axis_of_b_in_HSE06": "-0.47 0.87 -0.16", "quadrupole_coupling_eQVzz/h_MHz": {"HSE06": -5.24, "DD-PBE0": -5.34, "r²SCAN": -4.97, "PBEsol": -4.95}, "η_in_HSE06": 0.27}, {"nucleus": "²⁹Si", "count": 1, "place_Å": "2.80 -1.28 2.16", "from_the_nearest_atom_with_the_most_spin_Å": 3.27, "neighbours": "4 O at 1.57 to 1.63 Å", "spin_on_each_atom": {"HSE06": 0.011, "DD-PBE0": 0.01, "r²SCAN": 0.011, "PBEsol": 0.012}, "spin_in_its_sphere_in_HSE06": {"s": 0.003, "p": 0.005, "d": 0.002}, "isotropic_a_MHz": {"HSE06": -32.8, "DD-PBE0": -29.8, "r²SCAN": -33.5, "PBEsol": -37.9}, "axial_b_MHz": {"HSE06": -2.5, "DD-PBE0": -2.44, "r²SCAN": -2.53, "PBEsol": -2.57}, "principal_values_in_HSE06_MHz": [-37.8, -30.4, -30.2], "axis_of_b_in_HSE06": "0.27 0.13 0.96"}, {"nucleus": "¹⁷O", "count": 1, "place_Å": "-0.25 1.63 -2.46", "from_the_nearest_atom_with_the_most_spin_Å": 3.45, "neighbours": "2 Si at 1.60 to 1.66 Å", "spin_on_each_atom": {"HSE06": 0.013, "DD-PBE0": 0.012, "r²SCAN": 0.012, "PBEsol": 0.015}, "spin_in_its_sphere_in_HSE06": {"s": 0.003, "p": 0.006}, "isotropic_a_MHz": {"HSE06": -33.0, "DD-PBE0": -30.8, "r²SCAN": -32.8, "PBEsol": -37.4}, "core's_part_of_a_in_HSE06_MHz": 0.47, "axial_b_MHz": {"HSE06": -1.97, "DD-PBE0": -1.93, "r²SCAN": -2.01, "PBEsol": -2.0}, "principal_values_in_HSE06_MHz": [-36.9, -31.1, -30.9], "axis_of_b_in_HSE06": "0.36 0.68 -0.64", "quadrupole_coupling_eQVzz/h_MHz": {"HSE06": -5.64, "DD-PBE0": -5.74, "r²SCAN": -5.42, "PBEsol": -5.36}, "η_in_HSE06": 0.11}, {"nucleus": "¹⁷O", "count": 1, "place_Å": "-0.71 -1.29 1.55", "from_the_nearest_atom_with_the_most_spin_Å": 1.84, "neighbours": "1 Si at 1.58 Å and 1 Ge at 1.84 Å", "spin_on_each_atom": {"HSE06": 0.024, "DD-PBE0": 0.023, "r²SCAN": 0.023, "PBEsol": 0.026}, "spin_in_its_sphere_in_HSE06": {"s": 0.003, "p": 0.015}, "isotropic_a_MHz": {"HSE06": -26.8, "DD-PBE0": -26.0, "r²SCAN": -26.5, "PBEsol": -28.6}, "core's_part_of_a_in_HSE06_MHz": 2.13, "axial_b_MHz": {"HSE06": -3.93, "DD-PBE0": -3.95, "r²SCAN": -3.93, "PBEsol": -3.88}, "principal_values_in_HSE06_MHz": [-34.7, -23.3, -22.5], "axis_of_b_in_HSE06": "0.63 0.77 -0.11", "quadrupole_coupling_eQVzz/h_MHz": {"HSE06": -5.47, "DD-PBE0": -5.56, "r²SCAN": -5.23, "PBEsol": -5.23}, "η_in_HSE06": 0.38}], "agreement_between_methods": {"about": "Each is against HSE06. The overlap is 1 − Σ|s − s′|/Σ(|s| + |s′|) over all atoms, and is 1 where their spins are the same. The counts and the mean are over the shells above that have a principal value of 5 MHz or more in HSE06, and the mean is of the changes' sizes, in the principal value whose axis lies nearest to that of HSE06's largest.", "DD-PBE0": {"overlap_of_the_atoms'_spins": 0.99, "shells_with_the_same_sign_of_a": "8 of 8", "same_strongest_shell": true, "mean_change_in_the_largest_principal_value_percent": 3}, "r²SCAN": {"overlap_of_the_atoms'_spins": 0.98, "shells_with_the_same_sign_of_a": "8 of 8", "same_strongest_shell": true, "mean_change_in_the_largest_principal_value_percent": 3}, "PBEsol": {"overlap_of_the_atoms'_spins": 0.97, "shells_with_the_same_sign_of_a": "8 of 8", "same_strongest_shell": true, "mean_change_in_the_largest_principal_value_percent": 6}}, "host_crystal": {"space_group": "P3_221", "primitive_cell_Å": ["4.9192 0.0000 0.0000", "-2.4596 4.2602 0.0000", "0.0000 0.0000 5.4160"], "supercell_matrix": [[-2, 1, 0], [-2, -3, 0], [2, 1, 2]], "nearest_image_Å": 13}, "run_times": ["a rough start in PBEsol or PBEsol+U, an HSE06 relaxation, and the couplings in HSE06 and then in the three other methods, in VASP (143 atoms): 2,688 s on 16 vCPUs (Intel Xeon)."]}